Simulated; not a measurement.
{"formula": "Pd6CuZn5", "space_group": "Cmmm", "property": "relaxed structure and formation energy", "method": {"name": "r²SCAN", "program": "dft", "known_error": "On alloys and other crystals with few anions or none in our tests, it missed measured formation enthalpies by 0.05 eV per atom and volumes by 1.5% on average. Its competing phases and elements may have used any of our builds. Put on one zero, their energies agreed within 0.13 meV per atom in nine of ten, but about one magnetic run in fifty ended in another state."}, "notes": ["A learned potential took the relaxation's first steps, and DFT finished it. No distortion of lower symmetry was looked for, except any that an order of spins or orbitals brings, so the crystal may be unstable against one.", "The hull is built from a list of measured and predicted phases of these elements, in the same method. Most of those were relaxed by a learned potential and then loosely by DFT, which in a few left the potential's cell as it was.", "In our tests the cohesive energies of 22 transition metals missed by 0.4 eV per atom on average, and a compound carries its elements' errors in proportion.", "The states at the Fermi level are averaged over about 0.1 eV.", "A label such as Pd1 counts that element's sites, in the structure's order.", "The formation energy is relative to fcc Pd (ferromagnetic in r²SCAN, unlike the real metal; the moments lower that metal by about 10 meV per Pd atom), fcc Cu and hcp Zn.", "Our list of phases has no other structure of this formula, so none was compared."], "values": {"formation_energy_eV_per_atom": -0.541, "energy_above_hull_meV_per_atom": 0, "cohesive_energy_eV_per_atom": 3.53, "band_gap_eV": 0.0, "states_at_fermi_level_per_eV_per_atom": 0.22, "unenhanced_sommerfeld_coefficient_mJ_per_K2_per_mol_of_atoms": 0.51, "density_g_per_cm3": 10.32, "volume_Å3_per_atom": 13.79, "magnetic_order": "none", "dimensions_of_bonding": 3, "is_polar": false, "nearest_neighbours_Å": {"Pd–Zn": 2.6, "Pd–Cu": 2.63}, "neighbours": {"Pd1": "6 Zn (2 at 2.60, 2 at 2.61 and 2 at 2.62 Å), 2 Cu at 2.64 Å and 4 Pd at 2.90 Å", "Pd2": "7 Zn at 2.62 to 2.66 Å, 1 Cu at 2.63 Å and 4 Pd (2 at 2.88 and 2 at 2.90 Å)", "Cu": "8 Pd (4 at 2.63 and 4 at 2.64 Å) and 4 Zn at 2.85 Å [cuboctahedron]", "Zn1": "8 Pd (4 at 2.61 and 4 at 2.64 Å) and 4 Zn at 2.90 Å", "Zn2": "8 Pd (2 at 2.60, 4 at 2.62 and 2 at 2.66 Å), 2 Cu at 2.85 Å and 2 Zn at 2.97 Å", "Zn3": "8 Pd (4 at 2.62 and 4 at 2.63 Å) and 4 Zn (2 at 2.88 and 2 at 2.90 Å)"}, "lowest_mixture_of_other_formulas": [{"formula": "PdZn", "space_group": "P4/mmm", "share_of_atoms": 0.667, "formation_energy_eV_per_atom": -0.596, "structure_is_from": "the Materials Project"}, {"formula": "Pd2CuZn", "space_group": "Fm-3m", "share_of_atoms": 0.333, "formation_energy_eV_per_atom": -0.421, "structure_is_from": "the Materials Project"}], "energy_above_that_mixture_meV_per_atom": -3}, "structure": {"cell": {"a": 4.091, "b": 12.274, "c": 6.593}, "sites": [["Pd", "4k", 0, 0, 0.2541], ["Pd", "8n", 0, 0.3328, 0.2485], ["Cu", "2b", 0.5, 0, 0], ["Zn", "2c", 0.5, 0, 0.5], ["Zn", "4i", 0, 0.1621, 0], ["Zn", "4j", 0, 0.1674, 0.5]], "relaxed_in": "r²SCAN", "before_relaxation": {"source": "a calculated one from the Alexandria database", "space_group": "Cmmm", "cell": {"a": 4.15, "b": 12.455, "c": 6.669}, "sites": [["Pd", "4k", 0, 0, 0.2537], ["Pd", "8n", 0, 0.3326, 0.2484], ["Cu", "2b", 0.5, 0, 0], ["Zn", "2c", 0.5, 0, 0.5], ["Zn", "4i", 0, 0.162, 0], ["Zn", "4j", 0, 0.1672, 0.5]]}}, "notes_on_the_results": {"notes": ["The relaxed crystal is itself among the listed phases, one from Alexandria.", "No lower state came from starting with parallel spins."]}, "run_times": {"relaxation_and_ground_state": ["The learned potential PET-MAD, first guess at the structure, which DFT may not use (12 atoms): 15 s on 4 vCPUs (AMD EPYC).", "r²SCAN single point, 5 runs (12 atoms): from 15 s (72 k-points, spin-polarised) to 38 s (540 k-points) on 4 vCPUs (AMD EPYC), summing to 2.0 min.", "r²SCAN relaxation (12 atoms, 216 k-points, 6 steps): 13 s on 16 vCPUs (AMD EPYC).", "r²SCAN single point with band energies (12 atoms, 300 k-points, bands at 244 k-points): 20 s on 16 vCPUs (AMD EPYC).", "Together these used 18 vCPU-minutes."]}}